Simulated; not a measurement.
{"formula": "Bi2AsP", "space_group": "R3m", "property": "electric field gradients and quadrupole couplings", "method": {"name": "r²SCAN+rVV10", "program": "dft", "known_error": "In our tests on 74 crystals, 83 quadrupole couplings of various elements lay typically 10% from the measured ones, and within 25% four times in five, though small ones can be far off."}, "notes": ["The gradients are for atoms at rest. Vzz is the tensor's principal value of largest size. A coupling is the size of eQVzz/h, for the isotope's tabulated quadrupole moment Q (Stone, IAEA, INDC(NDS)-0833, 2021, and for Bi arXiv:2503.19488). A site's number counts its element's sites in the structure's order. The gradients are calculated with harder PAW data than usual, which can change the gradients at elements other than Bi by about a tenth.", "Spin–orbit coupling is left out, which can move the gradients at and beside Bi. In our tests it moved some heavy elements' by next to nothing, and Bi's in Bi₂Se₃ by over half."], "caution": "Some of these results are doubtful; see the notes after them.", "values": {"sites": {"Bi1": {"Vzz_1e21_V_per_m2": -13.9, "asymmetry": 0.0, "Vzz_axis": "along c", "isotope": "209Bi", "quadrupole_coupling_size_MHz": 142, "highest_NQR_line_MHz": 23.6}, "Bi2": {"Vzz_1e21_V_per_m2": -11.6, "asymmetry": 0.0, "Vzz_axis": "along c", "isotope": "209Bi", "quadrupole_coupling_size_MHz": 119, "highest_NQR_line_MHz": 19.8}, "As": {"Vzz_1e21_V_per_m2": -3.52, "asymmetry": 0.0, "isotope": "75As", "quadrupole_coupling_size_MHz": 26.5, "highest_NQR_line_MHz": 13.2}, "P": {"Vzz_1e21_V_per_m2": -2.18, "asymmetry": 0.0}}}, "structure": {"cell": {"a": 4.026, "c": 24.193}, "sites": [["Bi", "3a", 0, 0, 0], ["Bi", "3a", 0, 0, 0.1705], ["As", "3a", 0, 0, 0.5669], ["P", "3a", 0, 0, 0.3911]], "relaxed_in": "r²SCAN+rVV10", "starting_structure": "a calculated one from the Alexandria database"}, "ground_state": {"method": "r²SCAN+rVV10", "program": "dft", "energy_above_hull_meV_per_atom": 94, "magnetic_order": "none"}, "notes_on_the_results": {"notes": ["By Löwdin's projections, Bi1's p orbital along the axis of Vzz holds 0.94 electrons, and the two across it 0.86 each on average; Bi2's p orbital along the axis of Vzz holds 0.97 electrons, and the two across it 0.88 each on average. These counts move charge from anions to cations, so they compare only between sites with like neighbours, and to about 0.03 electron. In our tests an imbalance of under 0.2 electron followed the gradient poorly.", "At As and P, a coarser mesh of k-points may change the gradient by up to a quarter, or by 0.04 × 10²¹ V/m² where it is small.", "The remaining notes are on the crystal's structure and ground state.", "Spin–orbit coupling takes the ground state's density of states at the Fermi level from 0.10 to 0.14 per eV per atom."]}, "run_times": {"this_property": ["r²SCAN+rVV10 single point with electric field gradients, 2 runs (4 atoms, 800 eV cutoff): 55 s (4,000 k-points) and 1.8 min (10,800 k-points) on 16 vCPUs (Intel Xeon).", "r²SCAN+rVV10 single point (4 atoms, 2,646 k-points): 20 s on 16 vCPUs (Intel Xeon).", "Together these used 49 vCPU-minutes."]}}